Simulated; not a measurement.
{"formula": "ScCu2Zn4", "space_group": "I4/mmm", "property": "electric field gradients and quadrupole couplings", "method": {"name": "r²SCAN", "program": "dft", "known_error": "In our tests on 74 crystals, 83 quadrupole couplings of various elements lay typically 10% from the measured ones, and within 25% four times in five, though small ones can be far off."}, "notes": ["The gradients are for atoms at rest. Vzz is the tensor's principal value of largest size. A coupling is the size of eQVzz/h, for the isotope's tabulated quadrupole moment Q (Stone, IAEA, INDC(NDS)-0833, 2021)."], "caution": "Some of these results are doubtful; see the notes after them.", "structure": {"cell": {"a": 6.366, "c": 4.909}, "sites": [["Sc", "2a", 0, 0, 0], ["Cu", "4d", 0, 0.5, 0.25], ["Zn", "8h", 0.305, 0.305, 0]], "relaxed_in": "r²SCAN", "starting_structure": "a calculated one from the Alexandria database"}, "values": {"sites": {"Sc": {"Vzz_1e21_V_per_m2": 0.57, "asymmetry": 0.0, "isotope": "45Sc", "quadrupole_coupling_size_MHz": 3.01, "highest_NQR_line_MHz": 0.644}, "Cu": {"Vzz_1e21_V_per_m2": -3.32, "asymmetry": 0.0, "Vzz_axis": "along c (towards a neighbouring Cu)", "isotope": "63Cu", "quadrupole_coupling_size_MHz": 17.7, "highest_NQR_line_MHz": 8.84}, "Zn": {"Vzz_1e21_V_per_m2": 2.65, "asymmetry": 0.62, "isotope": "67Zn", "quadrupole_coupling_size_MHz": 7.81, "highest_NQR_line_MHz": 2.2}}}, "ground_state": {"method": "r²SCAN", "program": "dft", "energy_above_hull_meV_per_atom": 17, "magnetic_order": "none"}, "notes_on_the_results": {"notes": ["By Löwdin's projections, Cu's d orbitals hold 9.80 electrons, and dxy + dx²−y² − (dxz + dyz)/2 − dz² is −0.01, with z along the axis of Vzz. These counts move charge from anions to cations, so they compare only between sites with like neighbours, and to about 0.03 electron. A positive imbalance makes Vzz more positive, but uneven p orbitals, which aren't counted, often outweigh it.", "At Sc and Zn, a coarser mesh of k-points may change the gradient by up to a quarter, or by 0.04 × 10²¹ V/m² where it is small."]}, "run_times": {"this_property": ["r²SCAN single point with electric field gradients (7 atoms, 4,000 k-points): 14 s on 16 vCPUs (AMD EPYC).", "r²SCAN single point with electric field gradients (7 atoms, 13×13×13 k-mesh): 18 s on 4 vCPUs (AMD EPYC).", "r²SCAN single point (7 atoms, 864 k-points): 18 s on 4 vCPUs (AMD EPYC).", "Together these used 6.1 vCPU-minutes."]}}